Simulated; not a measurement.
{"formula": "BaSn4Bi2", "space_group": "C2/m", "property": "relaxed structure and formation energy", "method": {"name": "r²SCAN+rVV10", "program": "dft"}, "notes": ["A learned potential took the relaxation's first steps, and DFT finished it. No distortion of lower symmetry was looked for, except any that an order of spins or orbitals brings, so the crystal may be unstable against one.", "The values with spin–orbit coupling rest on a further run, with no atom moved. All the others leave it out.", "The hull is built from a list of measured and predicted phases of these elements, in the same method. Most of those were relaxed by a learned potential and then loosely by DFT, which in a few left the potential's cell as it was.", "Without spin–orbit coupling, which lowers free atoms of Tl, Pb, Bi and Po, the cohesive energy is too high.", "The states at the Fermi level are averaged over about 0.1 eV.", "A label such as Sn1 counts that element's sites, in the structure's order.", "The formation energy is relative to bcc Ba, grey Sn and rhombohedral Bi.", "Our list of phases has no other structure of this formula, so none was compared."], "values": {"formation_energy_eV_per_atom": -0.21, "energy_above_hull_meV_per_atom": 140, "cohesive_energy_eV_per_atom": 3.24, "band_gap_eV": 0.0, "states_at_fermi_level_per_eV_per_atom": 0.39, "unenhanced_sommerfeld_coefficient_mJ_per_K2_per_mol_of_atoms": 0.93, "density_g_per_cm3": 7.91, "volume_Å3_per_atom": 30.88, "magnetic_order": "none", "formation_energy_with_spin_orbit_eV_per_atom": -0.211, "band_gap_with_spin_orbit_eV": 0.0, "states_at_fermi_level_with_spin_orbit_per_eV_per_atom": 0.44, "dimensions_of_bonding": 3, "is_polar": false, "nearest_neighbours_Å": {"Sn–Sn": 2.96, "Sn–Bi": 3.17, "Ba–Sn": 3.61}, "neighbours": {"Ba": "6 Sn (4 at 3.61 and 2 at 3.67 Å), 6 Bi (4 at 3.73 and 2 at 3.74 Å) and 2 Ba at 4.34 Å", "Sn1": "3 Bi (1 at 3.17 and 2 at 3.67 Å), 6 Sn (2 at 3.26, 2 at 3.30 and 2 at 3.37 Å) and 1 Ba at 3.67 Å", "Sn2": "5 Sn (1 at 2.96, 2 at 3.26 and 2 at 3.37 Å), 2 Bi at 3.31 Å and 2 Ba at 3.61 Å", "Bi": "5 Sn (1 at 3.17, 2 at 3.31 and 2 at 3.67 Å), 2 Bi at 3.34 Å and 3 Ba (2 at 3.73 and 1 at 3.74 Å)"}, "lowest_mixture_of_other_formulas": [{"formula": "Sn", "share_of_atoms": 0.571}, {"formula": "BaBi2", "space_group": "P2_1/m", "share_of_atoms": 0.429, "formation_energy_eV_per_atom": -0.817, "structure_is_by_analogy": true}], "energy_above_that_mixture_meV_per_atom": 140}, "structure": {"cell": {"a": 12.633, "b": 4.338, "c": 8.152, "beta": 104.61}, "sites": [["Ba", "2a", 0, 0, 0], ["Sn", "4i", 0.1486, 0, 0.4496], ["Sn", "4i", 0.4405, 0, 0.3188], ["Bi", "4i", 0.255, 0, 0.8462]], "relaxed_in": "r²SCAN+rVV10", "before_relaxation": {"source": "a calculated one from the Alexandria database", "space_group": "C2/m", "cell": {"a": 12.876, "b": 4.356, "c": 8.19, "beta": 103.73}, "sites": [["Ba", "2a", 0, 0, 0], ["Sn", "4i", 0.1479, 0, 0.4449], ["Sn", "4i", 0.4387, 0, 0.3183], ["Bi", "4i", 0.2558, 0, 0.8436]]}}, "notes_on_the_results": {"notes": ["No moments survive from a start with parallel spins."], "on_the_method": {"known_error": "On compounds with a large volume per atom in our tests, it missed measured formation enthalpies by 0.06 eV per atom and volumes by 1.7% on average. Its competing phases and elements may have used any of our builds. Put on one zero, their energies agreed within 0.13 meV per atom in nine of ten, but about one magnetic run in fifty ended in another state."}}, "run_times": {"relaxation_and_ground_state": ["The learned potential PET-MAD, first guess at the structure, which DFT may not use (7 atoms): 14 s on 4 vCPUs (AMD EPYC).", "r²SCAN+rVV10 single point, 2 runs (7 atoms): 10 s (192 k-points, light settings) and 14 s (48 k-points, spin-polarised) on 4 vCPUs (AMD EPYC).", "r²SCAN+rVV10 single point, 2 runs (7 atoms): 10 s (480 k-points) and 10 s (192 k-points, spin-polarised, light settings) on 16 vCPUs (AMD EPYC).", "r²SCAN+rVV10 relaxation, 2 runs (7 atoms): 14 s (200 k-points, 8 steps) and 23 s (480 k-points, 6 steps) on 16 vCPUs (AMD EPYC).", "r²SCAN+rVV10 single point with band energies (7 atoms, 225 k-points, bands at 264 k-points): 16 s on 16 vCPUs (AMD EPYC).", "r²SCAN+rVV10 single point with density of states (7 atoms, 108 k-points, 864-point k-mesh for the density of states): 9 s on 16 vCPUs (AMD EPYC).", "r²SCAN+rVV10+SOC single point with density of states (7 atoms, 108 k-points, 864-point k-mesh for the density of states): 37 s on 16 vCPUs (AMD EPYC).", "Together these used 34 vCPU-minutes."]}}